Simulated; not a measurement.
{"formula": "CsInUTe3", "space_group": "P2_1/m", "property": "band gap", "method": {"name": "HSE06, without phonons or spin–orbit coupling", "program": "dft", "known_error": "In our tests HSE06 left no gap in two magnets that are measured to have one of about 1 eV or more."}, "notes": ["The calculation keeps the crystal's symmetry, so it could miss a gap that needs orbitals or charges to order, or atoms to pair.", "The remaining notes are on the crystal's structure and ground state.", "A partly filled 5f shell has several states in r²SCAN, and a calculation can end in one that is up to 0.1 eV per atom above the lowest, with another gap and another ranking of the magnetic orders. In our tests, r²SCAN's volumes for metals with moments on uranium ran from 4% too small to 7% too large.", "DFT can miss strong correlation in the 5f bands of uranium, so the real states at the Fermi level may be quite different.", "r²SCAN+rVV10 can give a metal moments that are too large, or that the real one lacks, and can choose the wrong order."], "caution": "The crystal's structure or ground state is in some doubt; see the notes after the results.", "values": {"band_gap_eV": 0.0}, "structure": {"cell": {"a": 10.606, "b": 4.349, "c": 10.614, "beta": 105.67}, "sites": [["Cs", "2e", 0.1787, 0.25, 0.2208], ["In", "2e", 0.1076, 0.25, 0.5549], ["U", "2e", 0.6474, 0.25, 0.1594], ["Te", "2e", 0.1376, 0.25, 0.8376], ["Te", "2e", 0.5635, 0.25, 0.8553], ["Te", "2e", 0.6973, 0.25, 0.4566]], "relaxed_in": "r²SCAN+rVV10", "starting_structure": "a calculated one from the Alexandria database"}, "ground_state": {"method": "r²SCAN+rVV10", "program": "dft", "energy_above_hull_meV_per_atom": 18, "band_gap_eV": 0.0, "band_gap_with_spin_orbit_eV": 0.0, "magnetic_order": "ferromagnetic", "kind_of_order_is_decided_in_this_method": false}, "notes_on_the_results": {"notes": ["Neither spin has a gap at the Fermi level in HSE06.", "The remaining notes are on the crystal's structure and ground state.", "The ground state's moments on uranium are the spins alone, without the orbital moments that spin–orbit coupling brings. The real moments on uranium, and their order, may be quite different, and in many such metals they vanish.", "The magnetic order is undecided, since an order that lay near or below parallel spins in rougher runs has no final run on this structure.", "A distortion to a lower symmetry strains the crystal by up to 0.5% and shifts atoms by up to 0.03 Å, which is averaged out in the structure that is given."]}, "run_times": {"this_property": ["HSE06 single point with band energies, with its SCF unconverged, 7 runs (12 atoms, 32 k-points, bands at 3 k-points, spin-polarised): 2.0 to 10 min each on 32 vCPUs (Intel Xeon), summing to 47 min.", "HSE06 single point with band energies (12 atoms, 32 k-points, bands at 3 k-points, spin-polarised): 89 min on 32 vCPUs (Intel Xeon).", "PBEsol+U single point, 3 runs (12 atoms, 8 k-points, spin-polarised): 22 s to 7.4 min each on 4 vCPUs (Intel Xeon), summing to 9.1 min.", "PBEsol+U search for the lowest filling of the orbitals (12 atoms, 8 k-points, spin-polarised, light settings): 6.8 min on 4 vCPUs (Intel Xeon).", "Together these used 74 vCPU-hours."]}}